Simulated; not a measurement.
{"formula": "Rh2TiGa", "space_group": "I4/mmm", "property": "optical response and colour of a metal", "method": {"name": "r²SCAN", "program": "dft", "known_error": "In our tests on 21 metals, its reflectance near 633 nm missed the measured one by 4 percentage points in the median, but by 19 to 28 in copper, TiN and AuAl₂, and in an earlier test by 38 in VN."}, "notes": ["The spectrum is that of independent particles, without local fields or spin–orbit coupling. The free electrons' damping isn't calculated, but taken as 0.1 eV. The transitions between bands are smeared by 0.1 eV, and their lifetimes, which would smooth peaks and dips, are left out.", "A reflectance is a flat surface's at normal incidence, and the colour is that of its mirror reflection in daylight. They and ε are means over polarisations. The film is free-standing and has that mean ε, and the sunlight is AM1.5G. The sphere is far smaller than the wavelength, and a value for a range is a mean over photon energy. The dip is the lowest clear local minimum from 390 to 750 nm, and its place is only rough.", "The lowest plasmon is taken as the first energy at which ε₁ rises through zero with an ε₂ under 2, or under 5 if that zero is sharp. The strongest peak of energy loss can lie far higher. Over 8 eV ε₁ often grazes zero, so the plasmon can be many eV wide, and another zero could have counted. Its energy hasn't been tested against measurement."], "caution": "Some of these results are doubtful; see the notes after them.", "structure": {"cell": {"a": 4.092, "c": 6.704}, "sites": [["Rh", "4d", 0, 0.5, 0.25], ["Ti", "2a", 0, 0, 0], ["Ga", "2b", 0, 0, 0.5]], "relaxed_in": "r²SCAN", "starting_structure": "a calculated one from the Open Quantum Materials Database"}, "values": {"unscreened_plasma_energy_of_free_electrons_eV": 4.53, "least_unscreened_plasma_energy_over_polarisations_eV": 1.48, "polarisation_of_plasmon_and_onset": "along c", "lowest_plasmon_eV": 14.46, "interband_onset_eV": null, "reflectance_percent": {"450 nm": 51, "550 nm": 51, "633 nm": 49, "650 nm": 48}, "permittivity_at_633_nm": {"ε1": 16, "ε2": 23}, "dip_in_reflectance": {"wavelength_nm": 690, "reflectance_percent": 48}, "interband_ε2": {"0.5 eV": 14, "0.75 eV": 15, "1 eV": 15, "1.25 eV": 15, "1.5 eV": 17, "2 eV": 23, "3 eV": 27, "5 eV": 11}, "colour_CIELAB": {"L*": 76, "a*": 0, "b*": -1, "C*": 1}, "sunlight_absorbed_by_an_opaque_piece_percent": 45, "daylight_through_a_10_nm_film_percent": 18, "width_of_hyperbolic_range_eV": 1.0, "absorption_of_a_small_sphere_in_water_um2_per_um3": {"400 to 700 nm": 8.3, "700 to 1350 nm": 4.9}, "mean_interband_ε2_from_800_to_2500_nm": 15}, "ground_state": {"method": "r²SCAN", "program": "dft", "energy_above_hull_meV_per_atom": 0, "magnetic_order": "none"}, "notes_on_the_results": {"notes": ["The free electrons' plasma energy is 4.53 eV (1.5 across c and 7.6 along c). The plasmon is given for light polarised along c, where the crystal conducts best. That polarisation's ε₁ first rises through zero at 1.66 eV, but with an ε₂ of 9.2 that is too damped to count as a plasmon. The lowest zero that is sharp, or has little loss, is the plasmon at 14.46 eV.", "Up to 8 eV, the mean ε₂ of the transitions between bands has a local peak of 27 at 3.0 eV. For light polarised along c, the ε₂ of the transitions between bands is already over 1 at 0.3 eV, the lowest energy that is looked at, so no onset is given. A clear window, in which it stays under 1 just above the plasmon, is looked for only where the plasmon lies under 5 eV.", "At 633 nm, by axis, ε is 21 + 29i across c and 6.8 + 10i along c. Depending on the polarisation, it reflects 55% across c and 37% along c, a contrast of 18 points.", "Between 0.5 and 5 eV, a small sphere of it in water absorbs with its most prominent peak at 1.51 eV, where its cross-section for each volume is 8.0 μm² per μm³ and ε is −3.7 + 8.8i for the polarisation that absorbs most. By 5 eV that cross-section has risen further, to 47. The sphere's plasmon needs ε₁ near −3.5 and a small ε₂.", "From 0.40 eV to 1.40 eV the crystal is hyperbolic: ε₁ is negative for one polarisation and positive for another, and in both larger in size than ε₂. The loss matters least at 0.60 eV, where ε is 30 + 20i across c and −138 + 28i along c. Its lower end is set by the positive ε₁, and just beyond it ε is 24 + 24i across c. Its upper end is set by the negative ε₁, and just beyond it ε is −7.3 + 7.8i along c.", "Its free electrons move almost only along one direction. Such a metal often opens a gap by a Peierls distortion, which needs a larger cell or less symmetry than the relaxation allows."]}, "run_times": {"this_property": ["r²SCAN single point with independent-particle optics (4 atoms, 1,024 k-points, 34 empty bands): 4.8 min on 4 vCPUs (AMD EPYC)."]}}